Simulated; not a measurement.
{"subject": "A step of wet etching: the Si–Si bond of SiH₂–Si on an edge of a ten-atom cage cut from silicon and capped with H, as on a (100) face, attacked in water by ClO⁻, as an oxidant, with 3 further water molecules", "context": "The cluster is a free molecule that stands for one site of silicon, with no lattice to hold it. The etchant is met in alkaline hypochlorite. Clusters and etchants are crossed systematically, so this needn't be a workable etch, and one step's rate isn't a film's etch rate.", "cluster_smiles": "[SiH2]1[SiH]2[SiH2][SiH]3[SiH2][SiH]1[SiH2][SiH:2]([SiH2]2)[SiH2:1]3", "etchant_smiles": "[O-:3][Cl:4]", "numbered_atoms": "1 is the centre, 2 leaves it, and 3 or an atom like it attacks, and parts from 4. Protons on N, O, S and halogens are free to move, so the names are of the starting forms.", "total_charge": -1, "method": {"search": "A learned potential (OrbMol-v2), with a correction for the solvent that we fitted to DFT, searched at random for the complexes, intermediates and saddles, with protons passing directly or by way of the other molecules. It kept only paths on which the named etchant breaks the named bond, though a water may bind the centre too, and which leave the cluster's other bonds whole. So an attack by another of the molecules, on another bond or on a capping group may be faster. Most of that search ran on a quicker network that we taught to copy the potential, which then refined the lowest. All structures are closed shells, so no path by way of radicals, or of the solid's own electrons and holes, was searched.", "structures_and_vibrations": "B3LYP-D4 in PySCF, in a C-PCM continuum of water with SMD's radii (but at least 2 Å for metals), then converged the lowest candidates, followed each saddle downhill to both its ends by relaxations in short steps, and gave the vibrations, by differences of its forces. Its basis is def2-SVP on H to F, and def2-TZVP on heavier atoms without the main groups' f functions, with diffuse functions on N, chalcogens and halogens. Every structure, vibration and energy here is from DFT or beyond. ", "energies": "Final energies are single points by PySCF, in the def2-TZVPD basis with density fitting, in SMD's continuum of water at 25 °C, with SMD18's radii for Br and I and at least 2 Å for each metal. Elements past Kr have def2's scalar-relativistic core potentials, and there is no other relativity, no spin–orbit coupling and no counterpoise correction. The second continuum is C-PCM, with 1.2 times the van der Waals radii (1.32 Å for H, and at least 2.4 Å for metals) and no surface tensions. The values in a vacuum are on the same structures. There most ions with two or more negative charges don't bind their last electrons, which only the basis holds in. CCSD(T) is a composite estimate of its basis limit in a vacuum, with ωB97M-V's solvation energy added: Hartree–Fock in quadruple zeta, MP2's correlation extrapolated from triple and quadruple zeta (both by PySCF), and Psi4's DLPNO-CCSD(T) less its local MP2 in triple zeta, with its normal cut-offs, but for a tight one on pairs and looser ones on triples. The bases are jun-cc-pV(n+d)Z for H, B to F and Al to Cl, cc-pwCVnZ for the d block, and aug-cc-pwCVnZ less its highest diffuse shell for the heavier p block, with core potentials from Cu on. The d block's outer cores and the heavier p block's d shells are correlated, and other cores are frozen. On 14 small reactions of ours, the local approximation was 0.014 eV (0.6% of their mean size) from canonical CCSD(T) on average, and at most 0.04 eV (3%), and bound every complex a little too weakly.", "charges_and_bond_orders": "Charges, Wiberg's bond orders (both in intrinsic atomic orbitals) and frontier levels are ωB97M-V's in SMD. Atoms are numbered by their lines in that point's own structure, and angles are in degrees.", "free_energies": "A free energy adds to each method's energy the zero-point and thermal terms of a rigid rotor and harmonic oscillator, with Grimme's free-rotor entropy for soft modes, at 1 mol/L. Each state is the lowest arrangement that was found for it, with no symmetry number or entropy of conformers, so values are for one bond. Changes of conformer and of hydrogen bonds, the moves of protons away from an intermediate's centre or within the reactants' and products' complexes, and a metal's uptake of water are all taken to be fast.", "barriers_and_rates": "The barrier is the largest rise in free energy along the path, from the separate reactants, their complex, or any intermediate that is reached before that rise's top. B3LYP-D4, with estimated thermal terms, judges which minima off the path are so reached. But where such a minimum seemed deep enough to raise the barrier, and its way in lay within about 30 kJ/mol of that top, ωB97M-V at 25 °C settles it for all methods. Every method's barrier is along the path that is lowest by ωB97M-V, which needn't be its own lowest. Rates are Eyring's, with no tunnelling or recrossing. The continuum is that of pure water at 25 °C at every temperature, which is a rough stand-in for a hot or concentrated bath, and its own entropy is counted in the energy. Bringing molecules together costs a gas's entropy here, so a barrier from the separate reactants probably grows too fast with temperature, by roughly 15 kJ/mol in 100 K, and these rates give no reliable activation energy."}, "known_errors": "These calculations missed their check against measurements, in every method. On 31 measured rates of molecules in water, ωB97M-V's barriers are 13 kJ/mol (17%) off on average, which is over a hundredfold in rate. It orders 49 of 53 clearly different pairs of molecules' rates rightly, but its differences are about as far off as the measured ones are large. Against 19 etch rates of Si, Ge and their compounds, each taken as one site's barrier, it's 27 kJ/mol (30%) off, and orders only 16 of 21 clear pairs rightly, so it doesn't predict selectivities. Its 22 activation energies are 30 kJ/mol (51%) too low on average. No molecule tested an oxidation, fluoride's attack on Si, or any bond of Si or Ge but Si–O, and nothing tested HfO₂, ZrO₂, a low-k film or any III–V compound but AlN. For Si–Si and Si–H bonds, ωB97M-V's barriers are 4 kJ/mol (5%) off on average against five etch rates of silicon, in baths with no oxidant. The products' complex is the lowest oxidised form that was found, which may lie further steps beyond the last saddle. The search sought only the transfer of the oxidant's O, and not of its Cl, which may be much faster. In our own tests, three new searches in place of the one, with an earlier and less thorough way of following them up, moved 102 barriers by 4 kJ/mol (6%) on average, 13 of them by over 10, and by at most 26. Converging and vibrating the structures again in a triple-zeta basis on every atom moved 21 smaller cases' barriers by 1.2 kJ/mol (1.4%) on average, and by at most 4. The forces leave out the grid's response. Adding it, on a finer grid, moved 34 structures' free energies by 0.3 kJ/mol on average (0.4% of a typical barrier), and by at most 3.", "separate_reactants": {"about": "The zero of every level is the cluster alone at 1 mol/L, and the etchant together with its waters at 1 mol/L, each in the continuum.", "cluster": {"centre": "Si10", "centre's_charge": 0.24, "centre's_neighbours": [{"atoms": "Si10–Si8", "group": "SiH(Si)(Si), which leaves", "length_ang": 2.347, "bond_order": 0.99, "charge": 0.03}, {"atoms": "Si10–Si4", "group": "SiH(Si)(Si)", "length_ang": 2.348, "bond_order": 0.99, "charge": 0.03, "angle_from_the_leaving_atom": 110}, {"atoms": "Si10–H25", "group": "H", "length_ang": 1.49, "bond_order": 0.96, "charge": -0.1, "angle_from_the_leaving_atom": 110}, {"atoms": "Si10–H26", "group": "H", "length_ang": 1.49, "bond_order": 0.96, "charge": -0.1, "angle_from_the_leaving_atom": 110}], "highest_filled_eV": -9.508, "lowest_empty_eV": 0.382}, "etchant_with_its_waters": {"molecules": "OCl⁻ + 3 H₂O", "highest_filled_eV": -9.177, "imaginary_modes_counted_as_real_per_cm": ["35i"]}}, "mechanism": "oxidation in several steps", "lowest_path_found": [{"point": "the reactants' complex", "molecules": "Si₁₀H₁₆ + OCl⁻ + 3 H₂O", "free_energy_at_25_C_kJ_per_mol": {"ωB97M-V": 35.5, "ωB97M-V in C-PCM": 35.4}, "energy_without_thermal_terms_by_ωB97M-V_kJ_per_mol": -37.4, "centre": "Si10", "centre's_charge": 0.26, "centre's_neighbours": [{"atoms": "Si10–Si8", "group": "SiH(Si)(Si), which leaves", "length_ang": 2.341, "bond_order": 0.99, "charge": 0.05}, {"atoms": "Si10–Si4", "group": "SiH(Si)(Si)", "length_ang": 2.342, "bond_order": 0.99, "charge": 0.03, "angle_from_the_leaving_atom": 110}, {"atoms": "Si10–H30", "group": "H", "length_ang": 1.48, "bond_order": 0.96, "charge": -0.1, "angle_from_the_leaving_atom": 115}, {"atoms": "Si10–H31", "group": "H", "length_ang": 1.497, "bond_order": 0.94, "charge": -0.13, "angle_from_the_leaving_atom": 105}]}, {"point": "saddle 1", "what": "Between the two ends of its descents, Si10–O11 forms.", "unstable_mode_per_cm": "88i", "that_mode_mostly_changes": ["Si10–O11"], "free_energy_at_25_C_kJ_per_mol": {"ωB97M-V": 44.6, "PBE0-D3(BJ)": 47.7, "r²SCAN-D4": 43.0, "ωB97M-V in C-PCM": 42.6}, "energy_without_thermal_terms_by_ωB97M-V_kJ_per_mol": -24.4, "centre": "Si10", "centre's_charge": 0.39, "centre's_neighbours": [{"atoms": "Si10–Si8", "group": "SiH(Si)(Si), which leaves", "length_ang": 2.417, "bond_order": 0.86, "charge": -0.04}, {"atoms": "Si10–Si4", "group": "SiH(Si)(Si)", "length_ang": 2.353, "bond_order": 0.96, "charge": 0.01, "angle_from_the_leaving_atom": 102}, {"atoms": "Si10–O11", "group": "O(Cl)", "length_ang": 2.256, "bond_order": 0.18, "charge": -0.72, "hydrogen_bonds_accepted": 2, "angle_from_the_leaving_atom": 176}, {"atoms": "Si10–H30", "group": "H", "length_ang": 1.486, "bond_order": 0.93, "charge": -0.13, "angle_from_the_leaving_atom": 96}, {"atoms": "Si10–H31", "group": "H", "length_ang": 1.486, "bond_order": 0.93, "charge": -0.13, "angle_from_the_leaving_atom": 97}]}, {"point": "intermediate 1", "what": "an adduct", "molecules": "Si₁₀H₁₆OCl⁻ + 3 H₂O", "free_energy_at_25_C_kJ_per_mol": {"ωB97M-V": 36.8, "PBE0-D3(BJ)": 39.5, "r²SCAN-D4": 31.6, "ωB97M-V in C-PCM": 34.0}, "energy_without_thermal_terms_by_ωB97M-V_kJ_per_mol": -28.4, "centre": "Si10", "centre's_charge": 0.48, "centre's_neighbours": [{"atoms": "Si10–Si8", "group": "SiH(Si)(Si), which leaves", "length_ang": 2.37, "bond_order": 0.92, "charge": -0.01}, {"atoms": "Si10–Si4", "group": "SiH(Si)(Si)", "length_ang": 2.467, "bond_order": 0.79, "charge": -0.08, "angle_from_the_leaving_atom": 98}, {"atoms": "Si10–O11", "group": "O(Cl)", "length_ang": 1.981, "bond_order": 0.31, "charge": -0.7, "hydrogen_bonds_accepted": 2, "angle_from_the_leaving_atom": 83}, {"atoms": "Si10–H30", "group": "H", "length_ang": 1.492, "bond_order": 0.91, "charge": -0.15, "angle_from_the_leaving_atom": 121}, {"atoms": "Si10–H31", "group": "H", "length_ang": 1.492, "bond_order": 0.91, "charge": -0.15, "angle_from_the_leaving_atom": 121}], "imaginary_modes_counted_as_real_per_cm": ["11i"]}, {"point": "saddle 2", "what": "Between the two ends of its descents, Si8–O11 forms, Si10–Si8 breaks and O11–Cl12 breaks.", "unstable_mode_per_cm": "332i", "that_mode_mostly_changes": ["O11–Cl12", "Si8–O11", "Si10–O11"], "free_energy_at_25_C_kJ_per_mol": {"ωB97M-V": 61.2, "PBE0-D3(BJ)": 52.8, "r²SCAN-D4": 26.9, "ωB97M-V in C-PCM": 58.3}, "energy_without_thermal_terms_by_ωB97M-V_kJ_per_mol": -3.7, "centre": "Si10", "centre's_charge": 0.57, "centre's_neighbours": [{"atoms": "Si10–Si8", "group": "SiH(Si)(Si), which leaves", "length_ang": 2.436, "bond_order": 0.77, "charge": -0.0}, {"atoms": "Si10–Si4", "group": "SiH(Si)(Si)", "length_ang": 2.473, "bond_order": 0.77, "charge": -0.07, "angle_from_the_leaving_atom": 96}, {"atoms": "Si10–O11", "group": "O(Cl)", "length_ang": 1.808, "bond_order": 0.44, "charge": -0.68, "hydrogen_bonds_accepted": 2, "angle_from_the_leaving_atom": 75}, {"atoms": "Si10–H30", "group": "H", "length_ang": 1.495, "bond_order": 0.9, "charge": -0.17, "angle_from_the_leaving_atom": 123}, {"atoms": "Si10–H31", "group": "H", "length_ang": 1.496, "bond_order": 0.9, "charge": -0.17, "angle_from_the_leaving_atom": 124}], "other_changing_bonds": [{"atoms": "Si8–O11", "length_ang": 2.63, "bond_order": 0.12}, {"atoms": "O11–Cl12", "length_ang": 1.881, "bond_order": 0.82}]}, {"point": "the products' complex", "molecules": "Si₁₀H₁₆O + Cl⁻ + 3 H₂O", "free_energy_at_25_C_kJ_per_mol": {"ωB97M-V": -414.7, "PBE0-D3(BJ)": -390.5, "r²SCAN-D4": -401.6, "ωB97M-V in C-PCM": -425.6}, "energy_without_thermal_terms_by_ωB97M-V_kJ_per_mol": -485.9, "centre": "Si10", "centre's_charge": 0.86, "centre's_neighbours": [{"atoms": "Si10–Si8", "group": "SiH(O)(Si)(Si), which leaves", "length_ang": 3.163, "bond_order": 0, "charge": 0.67}, {"atoms": "Si10–Si4", "group": "SiH(Si)(Si)", "length_ang": 2.347, "bond_order": 0.95, "charge": -0.02}, {"atoms": "Si10–O11", "group": "O(Si)", "length_ang": 1.662, "bond_order": 0.71, "charge": -0.99, "hydrogen_bonds_accepted": 1}, {"atoms": "Si10–H30", "group": "H", "length_ang": 1.487, "bond_order": 0.91, "charge": -0.15}, {"atoms": "Si10–H31", "group": "H", "length_ang": 1.483, "bond_order": 0.93, "charge": -0.14}], "imaginary_modes_counted_as_real_per_cm": ["39i", "4i"]}], "barrier": {"at_25_C_kJ_per_mol": {"ωB97M-V": 61.2, "PBE0-D3(BJ)": 52.8, "r²SCAN-D4": 43.0, "LC-ωPBE-D3(BJ)": 89.6, "ωB97M-V in C-PCM": 58.3}, "range_over_the_methods_kJ_per_mol": 46.6, "that_range_as_percent_of_ωB97M-V's_barrier": 76, "by_ωB97M-V_it_runs": "from the separate reactants to saddle 2", "its_parts_by_ωB97M-V_kJ_per_mol": {"energy_in_a_vacuum": -79.2, "the_continuum": 75.5, "zero_point_energy": 7.9, "thermal_enthalpy": -0.1, "minus_T_times_entropy": 57.0}, "the_same_rise_by_the_structures'_B3LYP-D4_kJ_per_mol": 58.6}, "rates": [{"celsius": 25, "barrier_by_ωB97M-V_kJ_per_mol": 61.2, "log10_of_the_rate_per_second_with_1_mol_per_L_of_etchant": {"ωB97M-V": 2.1, "PBE0-D3(BJ)": 3.6, "r²SCAN-D4": 5.3, "LC-ωPBE-D3(BJ)": -2.9, "ωB97M-V in C-PCM": 2.6}, "log10_of_the_dilute_rate_constant_from_the_separate_reactants_by_ωB97M-V_L_per_mol_s": 2.1}, {"celsius": 80, "barrier_by_ωB97M-V_kJ_per_mol": 71.5, "log10_of_the_rate_per_second_with_1_mol_per_L_of_etchant": {"ωB97M-V": 2.3, "PBE0-D3(BJ)": 3.5, "r²SCAN-D4": 4.9, "LC-ωPBE-D3(BJ)": -1.9, "ωB97M-V in C-PCM": 2.7}}], "other_minima": [{"point": "intermediate 2", "what": "an intermediate with the bond whole", "molecules": "Si₁₀H₁₆OCl⁻ + 3 H₂O", "free_energy_at_25_C_kJ_per_mol": {"ωB97M-V": 42.8, "PBE0-D3(BJ)": 46.6, "r²SCAN-D4": 40.0, "ωB97M-V in C-PCM": 42.0}, "energy_without_thermal_terms_by_ωB97M-V_kJ_per_mol": -27.0, "centre": "Si10", "centre's_charge": 0.2, "centre's_neighbours": [{"atoms": "Si10–Si8", "group": "SiH(O)(Si)(Si), which leaves", "length_ang": 2.361, "bond_order": 0.93, "charge": 0.31}, {"atoms": "Si10–Si4", "group": "SiH(Si)(Si)", "length_ang": 2.352, "bond_order": 0.98, "charge": 0.03, "angle_from_the_leaving_atom": 112}, {"atoms": "Si10–H30", "group": "H", "length_ang": 1.493, "bond_order": 0.95, "charge": -0.12, "angle_from_the_leaving_atom": 107}, {"atoms": "Si10–H31", "group": "H", "length_ang": 1.488, "bond_order": 0.94, "charge": -0.12, "angle_from_the_leaving_atom": 116}]}], "ways_into_side_wells": [{"from": "the reactants' complex", "to": "intermediate 2", "point": "saddle 3", "what": "Between the two ends of its descents, Si8–O11 forms.", "unstable_mode_per_cm": "77i", "that_mode_mostly_changes": ["Si8–O11"], "free_energy_at_25_C_kJ_per_mol": {"ωB97M-V": 55.5, "PBE0-D3(BJ)": 59.9, "r²SCAN-D4": 57.6, "ωB97M-V in C-PCM": 57.6}, "energy_without_thermal_terms_by_ωB97M-V_kJ_per_mol": -12.4, "centre": "Si10", "centre's_charge": 0.24, "centre's_neighbours": [{"atoms": "Si10–Si8", "group": "SiH(Si)(Si), which leaves", "length_ang": 2.341, "bond_order": 0.99, "charge": 0.16}, {"atoms": "Si10–Si4", "group": "SiH(Si)(Si)", "length_ang": 2.351, "bond_order": 0.99, "charge": 0.03, "angle_from_the_leaving_atom": 111}, {"atoms": "Si10–H30", "group": "H", "length_ang": 1.485, "bond_order": 0.96, "charge": -0.11, "angle_from_the_leaving_atom": 115}, {"atoms": "Si10–H31", "group": "H", "length_ang": 1.494, "bond_order": 0.95, "charge": -0.12, "angle_from_the_leaving_atom": 108}], "other_changing_bonds": [{"atoms": "Si8–O11", "length_ang": 2.475, "bond_order": 0.11}]}], "net_reaction": {"about": "That bond's reaction with the neutral reagent, between separate molecules in the continuum with no explicit water, each at 1 mol/L but for water, which is pure. The path's own products may differ from these, as by taking up water. Against eight measured equilibria, ωB97M-V's net reactions are 28 kJ/mol (109%) too favourable for the four in which HF replaces a borate's OH, and 6 (47%) off on average for the rest.", "smiles": "OCl + [SiH2]1[SiH]2[SiH2][SiH]3[SiH2][SiH]1[SiH2][SiH]([SiH2]2)[SiH2]3 >> Cl + O1[SiH2][SiH]2[SiH2][SiH]3[SiH2][SiH]1[SiH2][SiH]([SiH2]2)[SiH2]3", "free_energy_at_25_C_kJ_per_mol": {"ωB97M-V": -378.6, "PBE0-D3(BJ)": -354.9, "r²SCAN-D4": -371.3, "CCSD(T)": -377.8, "ωB97M-V in C-PCM": -383.5}, "energy_without_thermal_terms_by_ωB97M-V_kJ_per_mol": -382.5}, "other_saddles_or_held_points": {"about": "These are the structures' own B3LYP-D4 energies, with no thermal terms, above the reactants' complex. None is on the paths above.", "list": [{"between": ["the products' complex", "intermediate 2"], "is_a_saddle": true, "energy_kJ_per_mol": 20.6, "changing_bonds_ang": ["Si–Si 2.42", "Si–O 1.81", "Si–O 2.67", "O–Cl 1.88"]}]}, "starts_in_the_search": 9284, "series": ["A bond on an edge of a ten-atom cage cut from silicon and capped with H, as on a (100) face, in which what changes is the centre's groups", "Si–Si bonds of a centre with H in cages cut from silicon, in which what changes is the site", "MH₂–M′ in a ten-atom cage, as on a (100) face, in which what changes is the elements", "SiH₂–Si on an edge of a ten-atom cage cut from silicon and capped with H, as on a (100) face with each etchant"], "structures_ang": {"the separate cluster": ["Si 2.608 -0.470 -0.555", "Si 1.339 -1.629 1.045", "Si -0.480 -2.666 -0.016", "Si -1.821 -1.046 -1.058", "Si -0.543 0.114 -2.649", "Si 1.279 1.159 -1.601", "Si 0.479 2.664 0.014", "Si -0.793 1.516 1.619", "Si 0.545 -0.113 2.651", "Si -2.605 0.468 0.556", "H 3.126 -1.426 -1.574", "H 3.776 0.179 0.103", "H 2.189 -2.660 1.708", "H -1.287 -3.418 0.986", "H 0.016 -3.638 -1.030", "H -2.979 -1.706 -1.727", "H -0.052 -0.833 -3.688", "H -1.392 1.138 -3.322", "H 2.089 1.896 -2.615", "H -0.364 3.701 -0.643", "H 1.624 3.352 0.674", "H -1.299 2.478 2.642", "H -0.253 -0.840 3.678", "H 1.694 0.539 3.339", "H -3.433 -0.253 1.562", "H -3.466 1.494 -0.097"], "the reactants' complex": ["Si 1.639 1.321 2.925", "Si 0.943 -0.842 3.520", "Si 1.863 -2.361 1.984", "Si 1.071 -1.875 -0.174", "Si 1.795 0.289 -0.705", "Si 0.847 1.838 0.775", "Si -1.490 1.740 0.897", "Si -2.180 -0.462 1.293", "Si -1.403 -0.968 3.455", "Si -1.257 -2.113 -0.087", "O -1.239 0.424 -1.961", "Cl -2.907 0.406 -2.288", "O -0.513 2.753 -2.935", "O 0.196 1.357 -5.272", "O -0.276 -1.055 -3.904", "H 1.119 2.308 3.913", "H 3.128 1.388 2.965", "H 1.429 -1.164 4.895", "H 3.350 -2.269 2.029", "H 1.488 -3.752 2.365", "H 1.656 -2.855 -1.136", "H 3.275 0.327 -0.504", "H 1.546 0.638 -2.125", "H 1.289 3.218 0.415", "H -2.181 2.423 -0.220", "H -1.852 2.500 2.136", "H -3.670 -0.554 1.303", "H -1.827 -2.339 3.860", "H -1.968 -0.015 4.454", "H -1.898 -2.254 -1.414", "H -1.494 -3.407 0.628", "H 0.282 3.050 -2.469", "H -0.770 1.878 -2.496", "H 0.079 0.458 -4.890", "H -0.015 1.945 -4.512", "H 0.561 -1.442 -3.610", "H -0.621 -0.531 -3.110"], "saddle 1": ["Si 4.077 0.498 -0.320", "Si 2.871 1.441 1.459", "Si 0.862 2.325 0.635", "Si -0.437 0.686 -0.433", "Si 0.833 -0.294 -2.147", "Si 2.823 -1.217 -1.319", "Si 2.266 -2.816 0.302", "Si 0.932 -1.802 1.945", "Si 2.312 -0.229 3.005", "Si -1.164 -0.963 1.080", "O -3.185 -0.319 0.314", "Cl -4.460 -1.175 1.062", "O -4.090 2.197 0.138", "O -3.440 -0.929 -2.287", "O -4.347 1.724 -2.648", "H 4.401 1.547 -1.329", "H 5.369 -0.050 0.183", "H 3.681 2.524 2.092", "H 1.149 3.417 -0.340", "H 0.087 2.930 1.757", "H -1.557 1.405 -1.100", "H 1.146 0.738 -3.176", "H 0.020 -1.351 -2.817", "H 3.608 -1.822 -2.436", "H 1.524 -3.927 -0.363", "H 3.515 -3.407 0.865", "H 0.648 -2.867 2.964", "H 3.556 -0.846 3.551", "H 1.604 0.408 4.154", "H -1.636 -2.268 0.548", "H -1.749 -0.537 2.378", "H -3.356 2.798 0.329", "H -3.709 1.281 0.257", "H -3.298 -0.744 -1.317", "H -2.562 -1.146 -2.636", "H -4.016 0.799 -2.644", "H -4.276 1.991 -1.706"], "intermediate 1": ["Si 1.106 -1.328 -3.746", "Si 1.087 -2.693 -1.837", "Si 2.938 -2.190 -0.492", "Si 2.737 0.037 0.225", "Si 3.018 1.310 -1.727", "Si 1.171 0.932 -3.118", "Si -0.745 1.416 -1.858", "Si -0.910 0.064 0.055", "Si -0.829 -2.195 -0.583", "Si 0.784 0.575 1.632", "O -0.759 1.009 2.796", "Cl -0.350 1.542 4.389", "O -4.585 1.019 2.893", "O -2.597 -0.948 3.384", "O -2.619 2.905 2.098", "H 2.296 -1.651 -4.585", "H -0.104 -1.595 -4.577", "H 1.065 -4.128 -2.251", "H 2.934 -3.128 0.670", "H 4.195 -2.461 -1.250", "H 3.973 0.296 1.044", "H 3.069 2.769 -1.412", "H 4.274 0.992 -2.469", "H 1.206 1.789 -4.341", "H -0.729 2.853 -1.456", "H -1.968 1.210 -2.687", "H -2.296 0.277 0.564", "H -2.053 -2.506 -1.378", "H -0.872 -3.057 0.634", "H 1.265 1.973 1.825", "H 1.215 -0.420 2.657", "H -1.888 -0.306 3.132", "H -3.977 0.268 3.067", "H -3.983 1.731 2.584", "H -2.560 -1.639 2.706", "H -2.609 3.031 1.137", "H -1.900 2.249 2.276"], "saddle 2": ["Si 1.308 -0.721 -3.806", "Si 1.495 -2.278 -2.060", "Si 3.235 -1.666 -0.618", "Si 2.684 0.417 0.310", "Si 2.824 1.929 -1.478", "Si 1.063 1.448 -2.943", "Si -0.885 1.541 -1.646", "Si -0.914 -0.058 0.077", "Si -0.460 -2.203 -0.772", "Si 0.709 0.531 1.795", "O -0.888 0.525 2.642", "Cl -0.876 0.944 4.475", "O -4.697 -0.017 2.859", "O -2.461 -1.760 3.079", "O -3.079 2.226 2.193", "H 2.524 -0.783 -4.667", "H 0.139 -1.061 -4.666", "H 1.682 -3.646 -2.626", "H 3.350 -2.709 0.444", "H 4.535 -1.652 -1.352", "H 3.823 0.766 1.228", "H 2.666 3.335 -1.003", "H 4.130 1.861 -2.198", "H 0.976 2.428 -4.067", "H -1.028 2.904 -1.057", "H -2.086 1.308 -2.500", "H -2.354 -0.134 0.461", "H -1.633 -2.622 -1.593", "H -0.355 -3.168 0.360", "H 1.050 1.944 2.147", "H 1.349 -0.466 2.709", "H -1.834 -1.030 2.873", "H -4.216 0.801 2.607", "H -3.985 -0.688 2.934", "H -2.381 -2.378 2.337", "H -3.151 2.448 1.253", "H -2.259 1.686 2.265"], "the products' complex": ["Si 1.155 2.791 -2.194", "Si 1.437 3.444 0.043", "Si -0.691 3.867 0.931", "Si -1.984 1.911 0.925", "Si -2.106 0.976 -1.228", "Si -0.018 0.760 -2.282", "Si 1.328 -0.882 -1.285", "Si 1.626 -0.376 0.987", "Si 2.560 1.770 1.249", "Si -1.085 0.361 2.440", "O 0.135 -0.513 1.727", "Cl 1.686 -5.072 0.771", "O -2.157 -3.374 -0.751", "O -0.725 -3.277 1.576", "O -0.200 -5.131 -1.786", "H 0.407 3.854 -2.922", "H 2.480 2.626 -2.855", "H 2.248 4.695 0.106", "H -0.583 4.377 2.326", "H -1.356 4.915 0.106", "H -3.364 2.233 1.392", "H -2.963 1.856 -2.072", "H -2.768 -0.357 -1.150", "H -0.264 0.392 -3.707", "H 0.721 -2.229 -1.441", "H 2.659 -0.879 -1.953", "H 2.520 -1.368 1.642", "H 2.626 2.134 2.692", "H 3.954 1.669 0.731", "H -0.545 1.044 3.645", "H -2.110 -0.624 2.864", "H -2.142 -2.491 -1.150", "H -1.671 -3.274 0.108", "H 0.075 -3.818 1.355", "H 0.418 -5.138 -1.020", "H -0.907 -4.508 -1.508", "H -0.395 -2.366 1.687"], "intermediate 2": ["Si 3.977 -1.002 0.087", "Si 1.939 -2.089 0.488", "Si 0.673 -2.123 -1.484", "Si 0.357 0.057 -2.285", "Si 2.438 1.082 -2.620", "Si 3.507 1.206 -0.540", "Si 1.995 2.121 1.014", "Si -0.189 1.047 1.465", "Si 0.764 -0.974 2.192", "Si -0.925 1.310 -0.763", "O -2.046 0.410 1.818", "Cl -2.463 0.167 3.475", "O -5.096 -0.539 -0.700", "O -4.425 1.663 0.965", "O -2.991 -1.801 0.536", "H 4.753 -1.717 -0.967", "H 4.795 -1.033 1.333", "H 2.197 -3.496 0.919", "H 1.350 -2.956 -2.519", "H -0.655 -2.754 -1.220", "H -0.388 -0.008 -3.578", "H 3.246 0.315 -3.611", "H 2.221 2.445 -3.186", "H 4.784 1.972 -0.674", "H 2.769 2.232 2.296", "H 1.807 3.547 0.583", "H -0.433 2.095 2.505", "H -0.220 -1.944 2.750", "H 1.745 -0.694 3.283", "H -0.766 2.751 -1.119", "H -2.349 0.969 -1.031", "H -4.852 -0.343 -1.617", "H -4.330 -1.049 -0.336", "H -4.746 0.972 0.346", "H -3.556 1.311 1.257", "H -2.587 -1.022 0.997", "H -2.300 -2.130 -0.058"], "saddle 3": ["Si 3.164 0.256 0.995", "Si 1.231 -1.071 0.908", "Si 0.713 -1.484 -1.342", "Si 0.390 0.543 -2.477", "Si 2.329 1.852 -2.314", "Si 2.722 2.310 -0.050", "Si 0.790 3.293 0.857", "Si -1.190 1.943 0.765", "Si -0.461 0.111 2.032", "Si -1.431 1.704 -1.551", "O -3.278 0.621 0.917", "Cl -4.638 1.473 0.350", "O -3.184 -1.679 -0.279", "O 0.159 -4.990 0.318", "O -1.987 -3.549 1.277", "H 3.548 0.470 2.419", "H 4.306 -0.428 0.323", "H 1.485 -2.367 1.605", "H -0.510 -2.322 -1.465", "H 1.836 -2.241 -1.966", "H 0.103 0.254 -3.915", "H 3.489 1.139 -2.920", "H 2.136 3.119 -3.075", "H 3.913 3.202 0.084", "H 1.108 3.666 2.271", "H 0.594 4.588 0.135", "H -2.134 2.890 1.415", "H -1.533 -0.829 2.451", "H 0.154 0.644 3.284", "H -2.679 1.021 -1.978", "H -1.446 3.065 -2.167", "H -3.218 -0.759 0.155", "H -2.719 -1.553 -1.118", "H -1.737 -3.087 2.092", "H -0.586 -4.431 0.646", "H 0.957 -4.527 0.613", "H -2.393 -2.846 0.704"]}, "run_times": ["search by a learned potential (OrbMol-v2) plus a model of solvation (37 atoms): 825 s on 32 vCPUs (AMD EPYC).", "convergence of saddles, with the descents to their ends, by B3LYP-D4 in C-PCM water, in PySCF, 6 runs (37 atoms): 2,217 to 4,227 s each on 32 vCPUs (AMD EPYC, Intel Xeon).", "relaxation of the lowest candidates by B3LYP-D4 in C-PCM water, in PySCF, 5 runs (37 atoms): 91 to 2,296 s each on 32 vCPUs (AMD EPYC, Intel Xeon).", "vibrations by B3LYP-D4 in C-PCM water, in PySCF, 16 runs (26 to 37 atoms): 543 to 2,620 s each on 32 vCPUs (AMD EPYC, Intel Xeon).", "def2-TZVPD single points in PySCF, in four functionals in SMD water, and in ωB97M-V also in C-PCM and a vacuum, 10 runs (37 atoms): 841 to 1,807 s each on 16 vCPUs (AMD EPYC, Intel Xeon).", "search by a learned potential (OrbMol-v2) plus a model of solvation, 5 runs (11 to 37 atoms): 37 to 1,112 s each on 16 vCPUs (AMD EPYC, Intel Xeon).", "relaxation of the lowest candidates by B3LYP-D4 in C-PCM water, in PySCF, 2 runs (26 to 27 atoms): 52 to 148 s each on 16 vCPUs (AMD EPYC, Intel Xeon).", "relaxation of the lowest candidates by B3LYP-D4 in C-PCM water, in PySCF, 3 runs (2 to 11 atoms): 16 to 142 s each on 4 vCPUs (AMD EPYC, Intel Xeon).", "vibrations by B3LYP-D4 in C-PCM water, in PySCF, 3 runs (2 to 11 atoms): 7 to 135 s each on 4 vCPUs (AMD EPYC).", "search by a learned potential (OrbMol-v2) plus a model of solvation, 2 runs (2 to 3 atoms): 9 to 51 s each on 4 vCPUs (AMD EPYC).", "def2-TZVPD single points in PySCF, in four functionals in SMD water, and in ωB97M-V also in C-PCM and a vacuum, 4 runs (2 to 26 atoms): 9 to 874 s each on 4 vCPUs (AMD EPYC).", "def2-TZVPD single points in PySCF, in four functionals in SMD water, and in ωB97M-V also in C-PCM and a vacuum (27 atoms): 681 s on 8 vCPUs (Intel Xeon)."]}